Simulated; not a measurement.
{"what": "The passage of one Cr atom through monolayer 1H-WSe₂ with two neighbouring Se vacancies in the upper face.", "series": ["Metals through monolayer 1H-WSe₂ with two neighbouring Se vacancies in the upper face (the metal changes)", "Cr through openings in monolayer 1H-WSe₂ (the opening changes)"], "method": "Plane-wave PAW DFT in our DFT code, with a smooth cutoff about 480 eV, Gaussian smearing of 0.01 eV, a dipole correction and a search for lower electronic states at each minimum and top. Structures, and every value that names no other method, are from r²SCAN+rVV10 on Γ alone, at its own lattice constant. The values of HSE06+rVV10, rev-vdW-DF2, RPBE are single points at those structures, and not their own minima or saddles. HSE06's rVV10 has our DFT code's own fitted damping. RPBE has no dispersion. Each value under energies includes the change that r²SCAN+rVV10 gave on a Γ-centred 3×3 k-mesh. The periodic cell is neutral, with one guest, and the sheet free-standing, with no substrate, metal film or field. Energies are static, with no zero-point or thermal terms, and with collinear spin and no spin–orbit coupling.", "search": "The learned potential PET-MAD-S 1.6 proposed the structures: it dropped the atom on up to ten spots of each face (or of one, where they're alike) and put it at 16 random places in the sheet, all within 2.3 Å of the defect's middle, and relaxed 14 ways through, of which 2 had their minima relaxed in DFT. The minima and tops given here were then relaxed in r²SCAN+rVV10, with every atom free and the cell fixed, the tops by a climbing elastic band. The atom was also dropped into the widest channel, and straight over the potential's best landing, in r²SCAN+rVV10 itself. The path is the lowest over all those hops, which may be joined through copies by symmetry. Hops that looked far lower than the highest weren't climbed. No path was tried on which the atom stays behind in place of one of the sheet's, so a lower route may exist. The landings and the path were chosen on the coarser k-mesh. In choosing the deepest minimum, one more within 0.15 eV of the lowest was also compared on the finer one.", "lab_check": "The barriers are unchecked, as we found no measured one for a metal's passage through a known opening. Against related measurements, mostly on supported sheets or bulk crystals, r²SCAN+rVV10 missed two of our marks. Taking a top under the free atom's energy plus 0.3 eV as passable, it gave 4 of 5 reported outcomes (3 of them inferred with DFT's help), but not the only one that was blocked, Au at bilayer silica. For K on graphene it gave a binding 46% (0.46 eV) stronger, and a height just over 7% lower, than those on graphite, against marks of 25% and 7%. It met our marks on 6 bond lengths in graphene's holes (1.2% off on average; 4 are EXAFS fits of N-doped carbon powders) and on adatoms' sites and magnetism (5 of 6 right, but not Co's site).", "known_errors": "The search can miss a lower path or minimum. A second one, with other random starts and twice the effort, moved 5 of 58 random cases' barriers by over 0.1 eV: one down by 0.4 eV (53%), and four up by 8 to 14%. Another learned potential led DFT to a barrier over 0.1 eV lower in 2 of 27 (by 4 to 5%), and to such a deeper minimum in 1 of 28 (by 7% of its binding). Cells about twice as large moved 10 barriers by 0.05 eV on average (1.5% of their mean, but 45% of the smallest), and their binding energies by up to 7%, though the cases that depend most on the k-mesh weren't among them. In 4 cases VASP, on the same structures, differed by up to 0.02 eV in the barrier (at most 8%) and up to 0.13 eV in the binding energy (29% of that one).", "definitions": "A minimum counts if the guest has pulled none of the sheet's atoms from its place and lies within 3.1 Å of the defect's axis, or else only where no other was found. A landing is the lowest such one that an atom dropped from that side relaxed into, which can lie within the sheet, or at which the proposed paths stopped at over 2.2 Å from the middle on that side, if the way from there has the same top. A barrier is the path's top over that landing, so it leaves out the energy to get away again afterwards. The binding energy is the free atom's and the empty sheet's, less that of the deepest minimum that counts, which needn't lie on the path. A height is over the sheet's middle plane, as that lies about the atom. The solid metal is antiferromagnetic bcc Cr.", "empty_sheet": {"cell": "W27Se52", "unstrained_lattice_constant_A": 3.299, "faces_are_alike": false, "widest_straight_channel_radius_to_the_nuclei_A": 1.67, "cell_moment_muB": {"r²SCAN+rVV10": 0.0, "HSE06+rVV10": 0.0, "rev-vdW-DF2": 0.0, "RPBE": 0.0}, "highest_filled_and_lowest_empty_level_from_the_upper_vacuum_eV": {"r²SCAN+rVV10": [-5.39, -4.25], "HSE06+rVV10": [-5.62, -4.1]}, "about": "This is the lowest form that was found from starts near the plain cut. One whose atoms have hopped to other sites could be lower.", "largest_move_as_the_opening_relaxed_A": 0.35}, "free_atom_moment_muB": {"r²SCAN+rVV10": 6.0, "HSE06+rVV10": 6.0, "rev-vdW-DF2": 6.0, "RPBE": 6.0}, "outcome": "In r²SCAN+rVV10 the cell's moment is 4 μB at the upper landing and 2 at the top, so the barrier assumes that the spin changes freely on the way.", "energies": {"barrier_from_above_eV": {"r²SCAN+rVV10": 3.01, "HSE06+rVV10": 3.53, "rev-vdW-DF2": 2.59, "RPBE": 2.73}, "barrier_from_below_eV": {"r²SCAN+rVV10": 1.43, "HSE06+rVV10": 1.98, "rev-vdW-DF2": 0.91, "RPBE": 1.11}, "binding_energy_eV": {"r²SCAN+rVV10": 2.82, "HSE06+rVV10": 2.79, "rev-vdW-DF2": 2.86, "RPBE": 2.26}, "top_over_the_free_atom_eV": {"r²SCAN+rVV10": 0.19, "HSE06+rVV10": 0.74, "rev-vdW-DF2": -0.27, "RPBE": 0.48}, "deepest_minimum_over_the_solid_metal_eV": {"r²SCAN+rVV10": 0.93}, "top_over_the_solid_metal_eV": {"r²SCAN+rVV10": 3.94}, "deepest_minimum_over_an_adatom_on_the_perfect_sheet_eV": {"r²SCAN+rVV10": -1.93, "HSE06+rVV10": -2.04, "rev-vdW-DF2": -1.98, "RPBE": -1.85}, "top_over_an_adatom_on_the_perfect_sheet_eV": {"r²SCAN+rVV10": 1.08, "HSE06+rVV10": 1.49, "rev-vdW-DF2": 0.61, "RPBE": 0.88}}, "agreement": {"barrier_from_above": "The 4 functionals span 0.94 eV (31% of r²SCAN+rVV10's value), and agree on the sign.", "binding_energy": "The 4 functionals span 0.60 eV (21% of r²SCAN+rVV10's value), and agree on the sign.", "top_over_the_free_atom": "The 4 functionals span 1.01 eV (532% of r²SCAN+rVV10's value), and differ in sign."}, "rates": {"about": "log₁₀ of the passages a second of an atom at the upper landing, by Arrhenius's law with an assumed, and not calculated, attempt frequency of 10¹³ per second. It leaves out getting away on the far side, and the atom's leaving by easier ways.", "at_100_C": {"r²SCAN+rVV10": -27.7, "HSE06+rVV10": -34.7, "rev-vdW-DF2": -22.0, "RPBE": -23.9, "spread_in_decades": 12.7}, "at_400_C": {"r²SCAN+rVV10": -9.5, "HSE06+rVV10": -13.4, "rev-vdW-DF2": -6.4, "RPBE": -7.4, "spread_in_decades": 7.0}}, "landing_from_above": {"height_A": 2.01, "nearest_neighbours_A": {"W": [2.63, 2.73, 2.92]}, "guest_hirshfeld_moment_muB": 3.96, "guest_bader_charge_e": 0.66, "largest_move_of_a_sheet_atom_A": 0.15, "cell_moment_muB": {"r²SCAN+rVV10": 4.0, "HSE06+rVV10": 4.0, "rev-vdW-DF2": 4.0, "RPBE": 4.0}, "highest_filled_and_lowest_empty_level_from_the_upper_vacuum_eV": {"r²SCAN+rVV10": [-4.85, -4.23], "HSE06+rVV10": [-5.09, -4.04]}}, "landing_from_below": {"height_A": -3.15, "nearest_neighbours_A": {"Se": [2.48, 2.49, 2.5], "W": [3.11]}, "guest_hirshfeld_moment_muB": 4.39, "guest_bader_charge_e": 0.83, "largest_move_of_a_sheet_atom_A": 0.13, "cell_moment_muB": {"r²SCAN+rVV10": 4.0, "HSE06+rVV10": 4.0, "rev-vdW-DF2": 4.0, "RPBE": 4.0}, "highest_filled_and_lowest_empty_level_from_the_upper_vacuum_eV": {"r²SCAN+rVV10": [-4.74, -4.3], "HSE06+rVV10": [-4.97, -4.15]}}, "top_of_the_path": {"height_A": -1.95, "nearest_neighbours_A": {"Se": [2.25, 2.33, 2.37], "W": [2.32]}, "guest_hirshfeld_moment_muB": 2.62, "guest_bader_charge_e": 0.88, "sheet_bonds_opened": ["Se–W from 2.51 to 3.79 Å"], "largest_move_of_a_sheet_atom_A": 0.86, "cell_moment_muB": {"r²SCAN+rVV10": 2.0, "HSE06+rVV10": 2.0, "rev-vdW-DF2": 2.0, "RPBE": 2.0}, "highest_filled_and_lowest_empty_level_from_the_upper_vacuum_eV": {"r²SCAN+rVV10": [-5.09, -4.65], "HSE06+rVV10": [-5.33, -4.55]}, "energy_of_bending_the_sheet_alone_eV": 3.95}, "path": {"about": "From above to below, in r²SCAN+rVV10, without the finer mesh. Energies count from the landing from above, and the images' include the smearing's entropy.", "steps": [{"minimum_eV": 0.0, "height_A": 2.01, "nearest_neighbours_A": {"W": [2.63, 2.73, 2.92]}}, {"hop": "climbed", "top_eV": "at one of its ends", "images_height_A": [2.01, 2.01, 2.01, 2.01, 2.01, 2.01, 2.01, 2.01, 2.0], "images_eV": [0.0, 0.0, 0.0, 0.01, 0.01, 0.02, 0.02, 0.03, 0.03], "images_cell_moment_muB": [4.0, 4.0, 4.0, 4.0, 4.0, 4.0, 4.0, 4.0, 4.0]}, {"minimum_eV": 0.03, "height_A": 2.0, "nearest_neighbours_A": {"W": [2.72, 2.73, 2.8], "Se": [2.78]}}, {"hop": "climbed", "top_eV": 2.35, "images_height_A": [2.0, 1.48, 0.83, 0.28, 0.09, 0.01, -0.29, -0.44, -0.49], "images_eV": [0.03, 0.62, 1.6, 2.19, 2.23, 2.12, 2.35, 1.82, 1.52], "images_cell_moment_muB": [4.0, 4.0, 0.0, 0.0, 2.0, 2.0, 2.0, 2.0, 2.0], "its_dips_relaxed": [{"minimum_eV": 0.03, "height_A": 2.0, "nearest_neighbours_A": {"W": [2.72, 2.73, 2.8], "Se": [2.77]}}]}, {"minimum_eV": 1.52, "height_A": -0.49, "nearest_neighbours_A": {"Se": [2.35, 2.37, 2.56, 2.57], "W": [2.39, 2.79, 2.92, 3.12]}}, {"hop": "climbed", "top_eV": 2.99, "images_height_A": [-0.49, -0.96, -1.58, -1.95, -2.78, -3.45, -3.39, -3.43, -3.15], "images_eV": [1.52, 2.01, 2.45, 2.99, 2.1, 1.89, 1.87, 1.9, 1.58], "images_cell_moment_muB": [2.0, 2.0, 2.0, 2.0, 4.0, 6.0, 4.0, 4.0, 4.0]}, {"minimum_eV": 1.58, "height_A": -3.15, "nearest_neighbours_A": {"Se": [2.48, 2.49, 2.5], "W": [3.11]}}], "crosses_this_far_from_the_axis_A": 2.0}, "structures": {"about": "Cartesian positions in Å, from r²SCAN+rVV10, of the guest and of 24 of the sheet's atoms about its way.", "cell": [[14.846, 8.572, 0.0], [-14.846, 8.572, 0.0], [0.0, 0.0, 17.0]], "empty": ["W 2.30 -0.55 -0.15", "Se 3.95 -1.41 1.60", "Se 4.11 -1.41 -1.70", "Se -3.97 1.44 1.63", "Se -4.11 1.45 -1.69", "W -0.72 -0.41 -0.25", "Se 0.80 -1.45 -1.93", "W -2.35 2.32 -0.11", "Se -0.86 1.42 -1.93", "Se -2.41 4.18 1.62", "Se -2.49 4.28 -1.70", "W 0.68 2.27 -0.15", "Se 2.18 1.26 1.59", "Se 2.45 1.41 -1.73", "Se 0.75 4.13 1.60", "Se 0.83 4.26 -1.70", "W -2.40 -3.26 -0.02", "Se -0.74 -4.16 1.63", "Se -0.80 -4.28 -1.69", "W 0.84 -3.19 -0.11", "Se 2.41 -4.18 1.62", "W -4.03 -0.44 -0.02", "Se -2.20 -1.27 1.57", "Se -2.45 -1.41 -1.76"], "landing_from_above": ["Cr -0.63 0.99 1.82", "W 2.29 -0.57 -0.15", "Se 3.95 -1.42 1.60", "Se 4.11 -1.40 -1.69", "Se -3.97 1.43 1.64", "Se -4.10 1.44 -1.67", "W -0.71 -0.56 -0.31", "Se 0.87 -1.48 -2.00", "W -2.35 2.36 -0.09", "Se -0.83 1.40 -1.88", "Se -2.41 4.22 1.64", "Se -2.49 4.29 -1.70", "W 0.70 2.36 -0.14", "Se 2.17 1.26 1.62", "Se 2.46 1.41 -1.71", "Se 0.76 4.19 1.63", "Se 0.84 4.31 -1.72", "W -2.41 -3.28 -0.04", "Se -0.74 -4.16 1.60", "Se -0.81 -4.30 -1.72", "W 0.83 -3.21 -0.16", "Se 2.40 -4.18 1.60", "W -4.03 -0.46 -0.02", "Se -2.22 -1.30 1.59", "Se -2.50 -1.45 -1.80"], "landing_from_below": ["Cr 0.91 2.42 -3.30", "W 2.31 -0.65 -0.16", "Se 3.95 -1.44 1.61", "Se 4.14 -1.44 -1.71", "Se -3.96 1.47 1.61", "Se -4.15 1.45 -1.70", "W -0.64 -0.38 -0.29", "Se 0.81 -1.50 -1.97", "W -2.37 2.39 -0.16", "Se -0.96 1.39 -2.00", "Se -2.42 4.20 1.61", "Se -2.53 4.33 -1.74", "W 0.61 2.26 -0.20", "Se 2.12 1.22 1.53", "Se 2.51 1.35 -1.74", "Se 0.73 4.11 1.55", "Se 0.83 4.35 -1.72", "W -2.39 -3.28 -0.01", "Se -0.71 -4.16 1.63", "Se -0.81 -4.30 -1.68", "W 0.88 -3.22 -0.13", "Se 2.43 -4.19 1.63", "W -4.02 -0.43 -0.02", "Se -2.14 -1.24 1.53", "Se -2.44 -1.42 -1.74"], "top_of_the_path": ["Cr -1.13 -0.64 -2.22", "W 2.43 -0.47 -0.16", "Se 3.99 -1.41 1.62", "Se 4.23 -1.40 -1.70", "Se -3.96 1.39 1.51", "Se -4.16 1.48 -1.77", "W -0.24 -0.49 -0.09", "Se 1.08 -1.50 -2.08", "W -2.37 2.37 -0.19", "Se -0.79 1.65 -2.00", "Se -2.41 4.14 1.62", "Se -2.50 4.34 -1.71", "W 0.73 2.33 -0.11", "Se 2.22 1.27 1.63", "Se 2.53 1.49 -1.72", "Se 0.75 4.14 1.66", "Se 0.87 4.32 -1.67", "W -2.47 -3.28 -0.18", "Se -0.80 -4.09 1.53", "Se -0.81 -4.33 -1.77", "W 0.82 -3.21 -0.19", "Se 2.37 -4.15 1.58", "W -4.10 -0.47 -0.19", "Se -2.20 -1.24 1.34", "Se -3.06 -1.78 -2.25"]}, "run_times": ["relaxation with r²SCAN+rVV10 in our DFT code (3 atoms): 8 s on 8 vCPUs (AMD EPYC).", "starting structures, relaxed by the learned potential PET-MAD-S 1.6 (79 atoms): 58 s on 4 vCPUs (AMD EPYC).", "r²SCAN+rVV10 relaxations in our DFT code, with searches for lower electronic states, 32 runs (79 to 80 atoms): 139 to 2,843 s each on 16 vCPUs (AMD EPYC, AMD EPYC 9755, Intel Xeon).", "a search for resting places and paths, by the learned potential PET-MAD-S 1.6 (80 atoms): 764 s on 8 vCPUs (Intel Xeon).", "r²SCAN+rVV10 climbing elastic band in our DFT code, with a search for lower electronic states at its top, 4 runs (80 atoms): 1,240 to 4,820 s each on 16 vCPUs (Intel Xeon).", "single points in our DFT code, with searches for lower electronic states, by r²SCAN+rVV10, rev-vdW-DF2, RPBE, 6 runs (1 to 80 atoms): 35 to 1,469 s each on 16 vCPUs (AMD EPYC, AMD EPYC 9755, Intel Xeon).", "HSE06+rVV10 single point in our DFT code, started from r²SCAN+rVV10's, with searches for lower electronic states, 3 runs (80 atoms): 47 to 76 s each on one H100.", "single points in our DFT code, with searches for lower electronic states, by r²SCAN+rVV10 (79 atoms): 468 s on 16 vCPUs (Intel Xeon).", "HSE06+rVV10 single point in our DFT code, started from r²SCAN+rVV10's, with searches for lower electronic states, 2 runs (1 to 79 atoms): 17 to 42 s each on one H200.", "r²SCAN+rVV10 relaxation of the solid metal in our DFT code (2 atoms): 10 s on 8 vCPUs (AMD EPYC)."]}